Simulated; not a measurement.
{"material": "amorphous Ge₃₄Te₅₀S₁₆", "family": "selector and phase-change alloys", "design": {"base": "Te", "second": "Ge", "second_percent": 34, "third": "S", "third_percent": 16, "fourth": null, "fourth_percent": 0}, "nominal_atomic_percent": {"Ge": 34.0, "S": 16.0, "Te": 50.0}, "method": "One cell of this glass, which learned potentials quenched from the melt and DFT then relaxed. One cell's values scatter about the glass's. The melts were cooled under a load, which was chosen to bring six trial glasses near their measured densities. So fast a quench leaves more disorder than a real glass has, and the composition may really crystallise or unmix. VASP then calculated the cells in r²SCAN+rVV10 at one k-point, without spin. A cell counts as relaxed if no force is over 0.15 eV/Å. A learned potential proposes how the ions follow a strain or a field, and directions in which it slides are pinned. That can leave one cell's modulus a fifth too high. The moduli are Voigt's averages, an upper bound. Neighbours are counted within 0.4 Å of the sum of their covalent radii but not across four-membered rings, and their means are over the atoms. The mean bond length averages each kind of bond's median. The formation energy is from the elements' crystals and molecules, whose runs had their own cutoff and k-meshes, with no correction. The electrons' responses are plain r²SCAN's. The spectrum is of independent electrons on a finer mesh, with the empty bands raised by HSE06's shift. Tauc's line is fitted where α is 100,000 to 400,000 per cm. The index is at 1550 nm, from that spectrum alone. The index leaves out the defects' absorption, below the Tauc gap or under 0.25 eV in r²SCAN. A nearly gapless cell's index can be a fifth from the others'.", "check_against_measurements": {"summary": "Against measurements on chalcogenide films and glasses, this method's mean error, and its root-mean-square error in a change, were: density 3% low and 4% (32 cases, and 1 with no value); Young's modulus 14% low and 20% (32 cases); index 7% high and 11% (18 cases); dielectric constant κ 4% high and 24% (8 cases, and 2 with no value); Tauc gap 22% low and 29% (27 cases). Over amorphous materials of all sorts, they were 1% high and 2% for 50 bond lengths, and 1% high and 13% for 53 coordination numbers. Between like materials the Tauc gap did no better than predicting no change. There were too few cases to judge dielectric constant κ. No formation energy or thermal conductivity was compared.", "properties": {"density": {"bar": "met", "least_change_taken_as_resolved": "10%"}, "Young's modulus": {"bar": "missed, with an error in a change of 20%, against a bar of 13% and 44% for predicting no change", "least_change_taken_as_resolved": "22%"}, "refractive index": {"bar": "missed, with an error in a change of 11%, against a bar of 3.5% and 22% for predicting no change", "least_change_taken_as_resolved": "13%"}, "mean bond length": {"bar": "missed, with an error in a change of 2.7% among films, against a bar of 2% and 22% for predicting no change", "least_change_taken_as_resolved": "4%"}, "mean coordination number": {"bar": "missed, with an error in a change of 13% (15% among films), against a bar of 10% and 69% for predicting no change", "least_change_taken_as_resolved": "17%"}}, "failed": {"Tauc gap, between like materials": "an error in a change of 29%, against a bar of 9% and 24% for predicting no change"}}, "atoms_in_the_cell": {"Ge": 34, "S": 16, "Te": 50}, "density_g_per_cm3": 4.831, "youngs_modulus_gpa": 20.245, "mean_coordination": 2.76, "mean_bond_length_angstrom": 2.552, "formation_energy_ev_per_atom": -0.018, "static_dielectric_constant": 19.015, "refractive_index": 4.013, "tauc_gap_ev": 0.511, "bulk_modulus_gpa": 16.113, "shear_modulus_gpa": 7.843, "electronic_dielectric_constant": 13.741, "hse06_gap_between_levels_at_gamma_ev": 0.757, "failures": [], "structure_from_the_learned_potential": {"cubic_cell_side_angstrom": 14.727, "positions_angstrom": {"Ge": [[0.2, 6.56, 9.721], [5.699, 7.158, 12.661], [7.333, 1.13, 14.28], [8.152, 9.747, 2.351], [3.141, 7.714, 5.568], [6.174, 4.034, 9.775], [0.898, 8.735, 2.769], [12.271, 5.554, 11.715], [13.385, 13.619, 12.681], [7.553, 1.078, 10.412], [5.431, 5.238, 1.228], [5.294, 3.445, 4.417], [2.32, 12.525, 0.168], [12.241, 9.556, 1.929], [13.794, 1.321, 7.119], [7.375, 3.837, 1.951], [0.917, 5.065, 13.871], [0.846, 4.727, 7.046], [0.766, 12.907, 5.838], [8.494, 13.535, 7.709], [0.827, 12.353, 12.942], [10.591, 11.528, 14.318], [3.57, 14.595, 12.188], [12.064, 6.498, 3.902], [9.265, 6.756, 10.179], [4.705, 0.211, 1.226], [11.884, 12.925, 1.276], [13.066, 4.22, 4.561], [5.931, 1.442, 6.961], [4.006, 13.434, 6.147], [5.842, 9.456, 5.091], [2.355, 9.195, 13.895], [11.876, 4.833, 8.321], [8.43, 10.213, 8.08]], "S": [[2.231, 12.856, 11.306], [6.477, 2.032, 2.91], [4.883, 7.637, 4.099], [4.274, 13.33, 14.131], [13.245, 7.421, 11.061], [7.595, 3.141, 11.26], [2.97, 10.506, 0.916], [1.146, 7.448, 4.646], [6.639, 10.986, 3.7], [2.109, 13.398, 7.526], [13.443, 7.651, 2.399], [9.731, 5.505, 8.386], [10.068, 5.925, 12.094], [0.525, 4.002, 4.893], [12.545, 3.903, 10.216], [5.222, 1.824, 14.314]], "Te": [[7.549, 14.662, 5.578], [10.5, 10.386, 3.68], [7.949, 11.621, 0.197], [0.982, 2.472, 8.423], [6.545, 6.664, 10.102], [10.171, 6.304, 2.124], [14.113, 10.457, 8.782], [7.802, 7.739, 14.055], [2.612, 12.289, 3.979], [12.811, 2.672, 2.499], [13.984, 11.492, 1.92], [11.291, 7.893, 5.895], [7.486, 14.115, 1.577], [13.947, 0.67, 10.875], [8.91, 3.166, 14.707], [3.716, 1.574, 5.61], [12.474, 0.312, 14.683], [3.756, 10.137, 6.518], [2.03, 7.065, 0.679], [3.352, 5.641, 7.125], [11.38, 12.135, 11.89], [8.473, 5.089, 3.967], [13.495, 6.64, 7.262], [0.101, 9.889, 12.846], [2.032, 5.488, 11.478], [9.876, 9.242, 10.058], [9.73, 0.631, 9.092], [11.208, 9.003, 14.359], [3.691, 3.303, 10.304], [10.423, 1.566, 3.318], [4.214, 9.194, 12.056], [13.031, 4.629, 13.997], [10.756, 13.469, 3.553], [6.705, 12.048, 8.919], [14.398, 0.304, 4.802], [1.837, 2.979, 0.509], [10.228, 11.773, 6.985], [3.46, 4.622, 2.805], [7.789, 14.188, 12.396], [12.849, 14.103, 8.537], [1.529, 8.79, 9.128], [6.967, 3.794, 7.287], [5.177, 0.524, 9.307], [13.962, 10.792, 6.064], [5.861, 7.824, 1.315], [1.285, 1.131, 13.156], [11.6, 2.921, 6.476], [4.853, 4.826, 13.458], [1.55, 14.153, 2.08], [7.634, 8.262, 6.538]]}}, "structure_relaxed_by_dft": {"cubic_cell_side_angstrom": 14.763, "positions_angstrom": {"Ge": [[0.014, 6.448, 9.77], [5.726, 7.122, 12.494], [7.274, 1.18, 14.354], [8.156, 9.747, 2.41], [3.143, 7.616, 5.501], [6.213, 3.95, 9.592], [0.857, 8.711, 2.848], [12.174, 5.723, 11.749], [13.19, 13.643, 12.766], [7.541, 1.014, 10.431], [5.489, 5.269, 1.166], [5.318, 3.417, 4.466], [2.238, 12.64, 0.105], [12.267, 9.599, 1.988], [14.165, 1.277, 7.37], [7.441, 3.894, 1.935], [0.596, 5.183, 14.08], [1.109, 4.622, 7.24], [0.888, 12.841, 5.918], [8.541, 13.459, 7.722], [0.701, 12.548, 12.934], [10.535, 11.558, 14.476], [3.339, 0.207, 12.215], [11.984, 6.379, 3.748], [9.295, 6.734, 10.038], [4.625, 0.233, 1.276], [11.839, 12.982, 1.369], [13.382, 4.253, 4.875], [5.95, 1.306, 6.953], [4.097, 13.409, 6.103], [5.82, 9.405, 5.042], [2.286, 9.222, 13.837], [11.913, 4.702, 8.342], [8.515, 10.112, 7.914]], "S": [[2.058, 13.219, 11.302], [6.662, 2.079, 3.009], [4.886, 7.583, 4.031], [4.15, 13.566, 14.11], [13.072, 7.564, 10.945], [7.6, 3.112, 11.177], [2.932, 10.605, 0.764], [1.161, 7.226, 4.588], [6.578, 11.0, 3.714], [2.278, 13.345, 7.57], [13.476, 7.701, 2.361], [9.758, 5.369, 8.312], [9.942, 5.944, 12.028], [0.805, 3.665, 5.203], [12.615, 3.996, 10.35], [5.198, 1.956, 14.508]], "Te": [[7.603, 14.577, 5.581], [10.535, 10.428, 3.752], [7.905, 11.673, 0.255], [1.396, 2.488, 8.803], [6.614, 6.65, 9.914], [9.911, 6.74, 2.025], [14.559, 10.603, 9.027], [7.741, 7.819, 13.962], [2.669, 12.238, 3.943], [13.172, 2.684, 2.684], [13.991, 11.544, 1.862], [11.602, 7.991, 5.789], [7.44, 14.187, 1.629], [13.472, 0.707, 10.953], [8.916, 3.162, 14.679], [3.728, 1.464, 5.555], [12.349, 0.345, 14.754], [3.701, 10.052, 6.452], [1.978, 7.122, 0.687], [3.528, 5.807, 7.33], [11.224, 12.098, 12.007], [8.612, 5.137, 3.895], [13.551, 6.456, 7.175], [0.092, 10.026, 12.69], [1.698, 5.803, 11.844], [10.142, 9.137, 9.711], [9.741, 0.473, 9.189], [11.181, 9.011, 14.486], [3.695, 3.932, 10.344], [10.647, 1.666, 3.113], [4.199, 9.19, 12.039], [12.748, 4.925, 14.154], [10.829, 13.681, 3.666], [6.742, 11.868, 8.793], [14.542, 0.227, 4.97], [1.673, 3.098, 0.526], [10.373, 11.768, 7.044], [3.554, 4.673, 2.795], [7.67, 14.232, 12.488], [13.009, 14.001, 8.63], [1.574, 8.515, 8.995], [7.237, 3.541, 7.174], [5.254, 0.35, 9.292], [14.105, 10.772, 6.303], [5.82, 7.911, 1.178], [1.012, 1.354, 13.218], [11.843, 2.676, 6.617], [4.958, 4.805, 13.398], [1.556, 14.166, 2.14], [7.73, 8.192, 6.327]]}}, "run_times": ["melt and quench on a learned NEP in LAMMPS, and an anneal on PET-MAD-S 1.6, 6 runs (100 atoms): 845 to 1,096 s each on 4 vCPUs (AMD EPYC).", "r²SCAN+rVV10 relaxation in VASP, 6 runs (100 atoms): 589 to 1,373 s each on 16 vCPUs (AMD EPYC).", "r²SCAN response to a field in VASP, 4 runs (100 atoms): 1,687 to 5,122 s each on 16 vCPUs (AMD EPYC, Intel Xeon).", "r²SCAN+rVV10 force constants in VASP, 4 runs (100 atoms): 483 to 749 s each on 16 vCPUs (AMD EPYC, Intel Xeon).", "r²SCAN+rVV10 elastic constants in VASP, 6 runs (100 atoms): 677 to 1,583 s each on 16 vCPUs (AMD EPYC, Intel Xeon).", "HSE06 levels in VASP, 4 runs (100 atoms): 136 to 255 s each on 16 vCPUs (AMD EPYC).", "r²SCAN optical spectrum in VASP, 4 runs (100 atoms): 553 to 1,077 s each on 16 vCPUs (AMD EPYC)."]}